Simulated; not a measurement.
{"material": "Cu₅Sn₄ with Al on 1 of 12 Sn sites", "family": "alloyed compounds of solder joints and wire bonds", "design": {"compound": "Cu5Sn4", "pad_additive": "none", "pad_percent": 10, "solder_additive": "Al", "solder_percent": 10}, "formula": "Cu15Sn11Al", "started_from": "a structure of the plain compound from a list of calculated crystals, which a learned potential may have relaxed", "space_group_of_that_start": "C2", "method": "r²SCAN, at 0 K, with the cell and atoms relaxed and without spin–orbit coupling", "check_against_measurements": {"summary": "For plain compounds the change of volume passed its check against diffraction, where differences between two missed by 1.6 percentage points (root mean square, 106 crystals), or 2.1 for those of Fe and Co (19). So did an additive's effect on it in alloys without Fe or Co, missing by 0.8 in 10 series. The heat was compared with calorimetry on 52 crystals, and on 11 additions, whose effects it missed by 3.7 kJ for each mole of atoms, against a bar of 2.5, and the energy above rivals is unchecked.", "properties": {"change of volume": {"bar": "missed, with an error in an additive's effect of 1.01 percentage points in alloys with Fe or Co, the only ones that missed, against a bar of 1 and 1.7 for predicting no change", "least_change_taken_as_resolved": "2.2 percentage points"}, "heat of reaction": {"bar": "missed, with an error in a change of 11 kJ for each mole of atoms, against a bar of 8 and 27 for predicting no change", "least_change_taken_as_resolved": "11.1 kJ/mol of atoms"}}}, "warnings": "The compound is in the lowest of the ordered structures that were tried, which isn't always the one that is known, and it may form only when hot or under pressure. Most measured compounds of Cu, Ni, Fe and Co give out more heat than is calculated, so a positive heat needn't mean that one doesn't form. The rivals are the elements and a list of binary compounds, calculated in the same way, with no solid solutions or ternary compounds. Phonons aren't tested.", "volume_change_on_forming_from_the_solid_elements_percent": -5.65, "heat_of_formation_kJ_per_mole_of_atoms": -3.97, "energy_above_its_rivals_kJ_per_mole_of_atoms": 2.99, "rivals_lowest_mixture_by_shares_of_the_atoms": {"Cu": 0.037, "Cu3Al": 0.148, "CuSn": 0.815}, "largest_move_of_an_atom_on_relaxing_angstrom": 0.11, "largest_strain_of_the_cells_shape_percent": 0.3, "passes_the_test_of_stability": true, "test_of_stability": "On relaxing, no atom moves by over 0.6 Å and the cell's shape strains by at most 12%. The crystal also lies at most 5 kJ for each mole of atoms above its rivals, or, if the compound without additives already lies above its own rivals, at most 5 kJ more than that.", "volume_cubic_angstrom_per_atom": 17.148, "density_g_per_cm3": 8.199, "structure_before_relaxing": {"cell_angstrom": [[7.2705, 0.0, 0.0], [-3.6352, 6.3073, 0.0], [0.0, -0.0965, 10.0919]], "symbols": ["Cu", "Cu", "Cu", "Cu", "Cu", "Cu", "Cu", "Cu", "Cu", "Cu", "Cu", "Cu", "Cu", "Cu", "Cu", "Sn", "Sn", "Sn", "Sn", "Sn", "Sn", "Sn", "Sn", "Al", "Sn", "Sn", "Sn"], "fractional_positions": [[0.32092, 0.0, 0.0], [0.99669, 0.01742, 0.62337], [0.97927, 0.98258, 0.37663], [0.01099, 0.01463, 0.87467], [0.99636, 0.98537, 0.12533], [0.31417, 0.34015, 0.74992], [0.97402, 0.65985, 0.25008], [0.31176, 0.6496, 0.62294], [0.66216, 0.3504, 0.37706], [0.31354, 0.66648, 0.87472], [0.64706, 0.33352, 0.12528], [0.61927, 0.32064, 0.87464], [0.29863, 0.67936, 0.12536], [0.63184, 0.33773, 0.62374], [0.29411, 0.66227, 0.37626], [0.67828, 0.0, 0.0], [0.65138, 0.0, 0.5], [0.94821, 0.32586, 0.75032], [0.62235, 0.67414, 0.24968], [0.95553, 0.6417, 0.98057], [0.31383, 0.3583, 0.01943], [0.97472, 0.66263, 0.51998], [0.31209, 0.33737, 0.48002], [0.32224, 0.98054, 0.73048], [0.34171, 0.01947, 0.26952], [0.67141, 0.70163, 0.75017], [0.96978, 0.29837, 0.24983]]}, "structure_after_relaxing": {"cell_angstrom": [[7.272, 0.0089, -0.0008], [-3.6282, 6.2879, 0.003], [-0.0012, -0.0921, 10.1184]], "symbols": ["Cu", "Cu", "Cu", "Cu", "Cu", "Cu", "Cu", "Cu", "Cu", "Cu", "Cu", "Cu", "Cu", "Cu", "Cu", "Sn", "Sn", "Sn", "Sn", "Sn", "Sn", "Sn", "Sn", "Al", "Sn", "Sn", "Sn"], "fractional_positions": [[0.31821, -0.00163, -0.00873], [1.00044, 0.01424, 0.62514], [0.97549, 0.98617, 0.37796], [0.01133, 0.00954, 0.8721], [0.99465, 0.98759, 0.12487], [0.31516, 0.32517, 0.74874], [0.97478, 0.66316, 0.25316], [0.31536, 0.6637, 0.62678], [0.66312, 0.35115, 0.37833], [0.31482, 0.6761, 0.8712], [0.64646, 0.33358, 0.125], [0.61731, 0.31123, 0.87186], [0.29872, 0.68036, 0.12497], [0.6278, 0.32599, 0.62521], [0.29834, 0.66563, 0.37728], [0.67656, -6e-05, -0.00273], [0.64656, -0.00029, 0.50625], [0.95554, 0.32942, 0.75046], [0.62221, 0.67354, 0.24862], [0.95475, 0.64055, 0.97971], [0.3142, 0.35915, 0.01695], [0.97981, 0.66631, 0.525], [0.31324, 0.33782, 0.48275], [0.31837, 0.98098, 0.73304], [0.33897, 0.02191, 0.26704], [0.66756, 0.69531, 0.75002], [0.97252, 0.30338, 0.24901]]}, "additives_sites": "One ordered arrangement, the lowest that the learned potential PET-MAD found on relaxing candidates. It also gave the starting volume.", "unused_percentage": "Where the design's additive is \"none\", nothing is added, and the percentage beside it has no effect.", "run_times": ["search of arrangements with the learned potential PET-MAD (27 atoms): 18 s on 16 vCPUs (AMD EPYC).", "r²SCAN relaxation of the cell (27 atoms): 1,005 s on 16 vCPUs (Intel Xeon).", "r²SCAN relaxation of the cell (27 atoms): 483 s on 60 vCPUs (AMD EPYC).", "r²SCAN bands in the DFT code (27 atoms): 175 s on 60 vCPUs (AMD EPYC)."]}